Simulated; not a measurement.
{"formula": "ScTeSe", "space_group": "Cmcm", "property": "plasma frequency and Fermi velocity", "method": {"name": "r²SCAN+rVV10", "program": "The DFT code and BoltzTraP2 26.3.1", "known_error": "In our tests on 28 metals, its plasma frequencies missed the measured ones by 13% in the median and were mostly too high, most of all in the magnets Fe and FeSn, at 1.7 and 2.6 times the measured."}, "notes": ["The sums over the Fermi surface are at 300 K, without spin–orbit coupling. The plasma frequency is Drude's, unscreened. All electrons are taken to have one mean free path λ, which isn't calculated. Correlations that make electrons heavier are left out."], "caution": "Some of these results are doubtful; see the notes after them.", "structure": {"cell": {"a": 4.023, "b": 14.558, "c": 5.429}, "sites": [["Sc", "4c", 0, 0.1854, 0.25], ["Te", "4c", 0, 0.5355, 0.25], ["Se", "4c", 0, 0.81, 0.25]], "relaxed_in": "r²SCAN+rVV10", "starting_structure": "a calculated one from the Alexandria database"}, "values": {"plasma_frequency_eV": 3.42, "rms_fermi_velocity_1e5_m_per_s": 7.52, "resistivity_times_mean_free_path_1e-16_ohm_m2": 34.6, "lowest_plasma_frequency_eV": 1.19, "highest_plasma_frequency_eV": 5.67, "resistivity_times_mean_free_path_along_best_axis_1e-16_ohm_m2": 13.8, "resistivity_times_mean_free_path_along_worst_axis_1e-16_ohm_m2": 150}, "ground_state": {"method": "r²SCAN+rVV10", "program": "dft", "energy_above_hull_meV_per_atom": 68, "magnetic_order": "none"}, "notes_on_the_results": {"notes": ["The plasma frequency is 5.67 eV along c, 1.25 along b and 1.19 along a, with a root mean square of 3.42. On their own k-mesh, these sums have 0.21 states per eV and atom at the Fermi level.", "The resistivity times λ is 13.8 × 10⁻¹⁶ Ω m² along c, 134 along b and 150 along a, with a harmonic mean of 34.6.", "A check of the slopes at some points suggests that the interpolation makes the plasma frequency about 3% too low.", "Its free electrons move almost only along one direction. Such a metal often opens a gap by a Peierls distortion, which needs a larger cell or less symmetry than the relaxation allows."]}, "run_times": {"this_property": ["r²SCAN+rVV10 single point with band energies (6 atoms, 320 k-points, bands at 99 k-points): 21 s on 4 vCPUs (AMD EPYC).", "r²SCAN+rVV10 single point with band energies, 15 runs (6 atoms, 320 k-points): from 9 s (bands at 320 k-points) to 35 s (bands at 2,283 k-points) on 16 vCPUs (AMD EPYC), summing to 5.0 min.", "BoltzTraP2, band interpolation and Boltzmann transport, 4 runs (6 atoms, 3 bands): from 3 s (99 irreducible k-points) to 14 s (1,495 irreducible k-points) on 4 vCPUs (AMD EPYC), summing to 25 s.", "BoltzTraP2, band interpolation and Boltzmann transport, 2 runs (6 atoms, 3 bands): 47 s (4,170 irreducible k-points) and 9.5 min (11,413 irreducible k-points) on 32 vCPUs (AMD EPYC).", "Together these used 6.9 vCPU-hours."]}}